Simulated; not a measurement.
{"formula": "MgAg2In2", "space_group": "Pmmn", "property": "relaxed structure and formation energy", "method": {"name": "r²SCAN", "program": "dft", "known_error": "On alloys and other crystals with few anions or none in our tests, it missed measured formation enthalpies by 0.05 eV per atom and volumes by 1.5% on average. Its competing phases and elements may have used any of our builds. Put on one zero, their energies agreed within 0.13 meV per atom in nine of ten, but about one magnetic run in fifty ended in another state."}, "notes": ["A learned potential took the relaxation's first steps, and DFT finished it. No distortion of lower symmetry was looked for, except any that an order of spins or orbitals brings, so the crystal may be unstable against one.", "The hull is built from a list of measured and predicted phases of these elements, in the same method. Most of those were relaxed by a learned potential and then loosely by DFT, which in a few left the potential's cell as it was.", "In our tests the cohesive energies of 22 transition metals missed by 0.4 eV per atom on average, and a compound carries its elements' errors in proportion.", "The states at the Fermi level are averaged over about 0.1 eV.", "A label such as Ag1 counts that element's sites, in the structure's order.", "The formation energy is relative to hcp Mg, fcc Ag and tetragonal In."], "caution": "Some of these results are doubtful; see the notes after them.", "values": {"formation_energy_eV_per_atom": -0.13, "energy_above_hull_meV_per_atom": 1, "cohesive_energy_eV_per_atom": 2.58, "band_gap_eV": 0.0, "states_at_fermi_level_per_eV_per_atom": 0.27, "unenhanced_sommerfeld_coefficient_mJ_per_K2_per_mol_of_atoms": 0.63, "density_g_per_cm3": 7.28, "volume_Å3_per_atom": 21.42, "magnetic_order": "none", "dimensions_of_bonding": 3, "is_polar": false, "nearest_neighbours_Å": {"Ag–In": 2.81, "Mg–Ag": 2.81}, "neighbours": {"Mg": "6 Ag (2 at 2.81, 2 at 2.88 and 2 at 2.91 Å) and 6 In (1 at 3.18, 4 at 3.32 and 1 at 3.40 Å)", "Ag1": "4 Mg (2 at 2.88 and 2 at 2.91 Å), 4 In (2 at 2.89 and 2 at 2.91 Å) and 5 Ag (1 at 3.23 and 4 at 3.32 Å)", "Ag2": "2 Mg at 2.81 Å, 6 In (2 at 2.81 and 4 at 2.85 Å) and 1 Ag at 3.23 Å", "In1": "4 Ag at 2.85 Å, 5 In (1 at 3.17 and 4 at 3.32 Å) and 1 Mg at 3.18 Å", "In2": "6 Ag (2 at 2.81, 2 at 2.89 and 2 at 2.91 Å), 1 In at 3.17 Å and 5 Mg (4 at 3.32 and 1 at 3.40 Å)"}, "lowest_mixture_of_other_formulas": [{"formula": "MgAg2In", "space_group": "Fm-3m", "share_of_atoms": 0.4, "formation_energy_eV_per_atom": -0.159, "structure_is_from": "the Materials Project"}, {"formula": "AgIn2", "space_group": "Fm-3m", "share_of_atoms": 0.3, "formation_energy_eV_per_atom": -0.066, "structure_is_by_analogy": true}, {"formula": "MgAgIn", "space_group": "P-62m", "share_of_atoms": 0.3, "formation_energy_eV_per_atom": -0.159, "structure_is_from": "Alexandria"}], "energy_above_that_mixture_meV_per_atom": 1}, "structure": {"origin_choice": 2, "cell": {"a": 4.691, "b": 4.686, "c": 9.747}, "sites": [["Mg", "2a", 0.25, 0.25, 0.1744], ["Ag", "2b", 0.25, 0.75, 0.002], ["Ag", "2b", 0.25, 0.75, 0.3332], ["In", "2a", 0.25, 0.25, 0.5003], ["In", "2a", 0.25, 0.25, 0.8255]], "relaxed_in": "r²SCAN", "before_relaxation": {"source": "a calculated one from the Alexandria database", "space_group": "Pmmn", "origin_choice": 2, "cell": {"a": 4.702, "b": 4.715, "c": 9.99}, "sites": [["Mg", "2a", 0.25, 0.25, 0.1747], ["Ag", "2b", 0.25, 0.75, 0.0015], ["Ag", "2b", 0.25, 0.75, 0.3327], ["In", "2a", 0.25, 0.25, 0.4981], ["In", "2a", 0.25, 0.25, 0.8236]]}}, "notes_on_the_results": {"notes": ["The AgIn₂ in the mixture lies 19 meV per atom below a measured form, which is in space group I4/mcm (COD 1509415).", "Another structure of this formula, one built by analogy with a form of MgPd₂In₂, in space group P-3m1, is level with the crystal, and has nearly the same volume.", "The relaxed crystal is itself among the listed phases, one from Alexandria.", "No lower state came from starting with parallel spins."]}, "run_times": {"relaxation_and_ground_state": ["The learned potential PET-MAD, first guess at the structure, which DFT may not use (10 atoms): 17 s on 4 vCPUs (AMD EPYC).", "r²SCAN single point, 5 runs (10 atoms): from 11 s (168 k-points, light settings) to 25 s (432 k-points) on 4 vCPUs (AMD EPYC), summing to 86 s.", "r²SCAN relaxation, 2 runs (10 atoms): 10 s (180 k-points, 5 steps) and 16 s (432 k-points, 4 steps) on 16 vCPUs (AMD EPYC).", "r²SCAN single point with band energies (10 atoms, 196 k-points, bands at 207 k-points): 10 s on 16 vCPUs (AMD EPYC).", "Together these used 16 vCPU-minutes."]}}